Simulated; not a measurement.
{"material": "WSeS on MoTe₂", "family": "stacked monolayers of transition-metal dichalcogenides", "design": {"first": "MoTe2", "second": "WSeS"}, "what": "The band offsets of one monolayer on another. The barrier for an electron is the second sheet's conduction edge less the first's, and for a hole the first's valence edge less the second's. Where a sheet's two faces are of different elements, the one named last faces the other sheet. A polar sheet's free structure may be given either way up. No sheet's stability was tested. Structures are Cartesian, in Å.", "method": "Each free sheet is relaxed in r²SCAN+rVV10 within its structure type, after a rough relaxation in PBEsol. Its band edges against the vacuum are HSE06's, with r²SCAN's shift by spin–orbit coupling. A slightly strained common cell, relaxed in r²SCAN+rVV10, adds the dipole that joining makes. It stands for a twisted or incommensurate stack, on which the spacing and binding depend. The sheets' mixing of states and screening of each other are left out, as are excitons, and an alloy is one ordered cell. All is in VASP, without spin polarisation.", "check_against_measurements": {"summary": "Five measured barriers for electrons, all between dichalcogenides of Mo, W or Pt, were missed by 0.07 eV on average, and the difference between two that share a sheet by 0.13 eV, against 0.29 for predicting no change. Three are differences of excitons' energies that neglect their binding, so are probably too small (Baranowski 2017, Catanzaro 2023, Zhao 2024), one is converted from a valence offset (Li 2021, with Goryca 2019's gaps), and the only one from tunnelling spectra was missed by 0.26 eV (Zhang 2025). No polar sheet, no sheet of Zr, Hf or Pd, and no gap or binding energy was checked.", "properties": {"barrier for electrons": {"bar": "missed, with only five measured junctions and four independent changes, where it asks for six of each (their error in a change was 0.13 eV, against 0.29 for predicting none)", "least_change_taken_as_resolved": "0.3 eV"}}, "failed": {"barrier for holes": "an error in a change of 1.12 eV, against a bar of 0.35 and 1.07 for predicting no change, mostly through three doubtful measurements among nine"}}, "caution": "Some of these results are doubtful; see the notes after them.", "first": {"name": "MoTe2", "formula": "MoTe2", "structure_type": "trigonal prisms, like MoS₂", "edges_against_the_facing_vacuum_eV": {"r2SCAN": {"valence": -5.036, "conduction": -3.867}, "HSE06": {"valence": -5.216, "conduction": -3.713}, "HSE06_with_spin_orbit_shift": {"valence": -5.084, "conduction": -3.716}}, "edges_in_this_cell's_zone": ["K", "K"], "gap_eV": 1.367, "least_direct_gap_eV": 1.367, "vacuum_rise_from_far_to_facing_side_eV": 0.0, "before_relaxing": {"symbols": ["Te", "Mo", "Te"], "cell": [[3.5894, 0.0, 0.0], [-1.7947, 3.108512, 0.0], [0.0, 0.0, 17.58497]], "positions": [[0.0, 2.072341, 7.0], [0.0, 0.0, 8.792485], [0.0, 2.072341, 10.58497]]}, "relaxed": {"symbols": ["Te", "Mo", "Te"], "cell": [[3.542262, 0.0, 0.0], [-1.771131, 3.067689, 0.0], [0.0, 0.0, 17.591053]], "positions": [[-0.0, 2.045126, 7.0], [-0.0, 0.0, 8.795526], [-0.0, 2.045126, 10.591053]]}}, "second": {"name": "WSeS", "formula": "WSeS", "structure_type": "trigonal prisms, like MoS₂", "edges_against_the_facing_vacuum_eV": {"r2SCAN": {"valence": -5.966, "conduction": -4.127}, "HSE06": {"valence": -6.168, "conduction": -3.981}, "HSE06_with_spin_orbit_shift": {"valence": -5.938, "conduction": -4.034}}, "edges_in_this_cell's_zone": ["K", "K"], "gap_eV": 1.904, "least_direct_gap_eV": 1.904, "vacuum_rise_from_far_to_facing_side_eV": 0.709, "before_relaxing": {"symbols": ["S", "W", "Se"], "cell": [[3.1702, 0.0, 0.0], [-1.5851, 2.745474, 0.0], [0.0, 0.0, 17.387262]], "positions": [[0.0, 1.830316, 7.0], [0.0, 0.0, 8.583144], [0.0, 1.830316, 10.387262]]}, "relaxed": {"symbols": ["S", "W", "Se"], "cell": [[3.237731, 0.0, 0.0], [-1.618866, 2.803957, 0.0], [0.0, 0.0, 17.230382]], "positions": [[-0.0, 1.869305, 7.0], [-0.0, 0.0, 8.529773], [-0.0, 1.869305, 10.230382]]}}, "alignment": "type II, with electrons in WSeS and holes in MoTe₂, 1.12 eV apart", "barriers_from_first_into_second_eV": {"electron": -0.246, "hole": 0.782}, "stack": {"principal_strains": [[0.0184, 0.0184], [-0.0174, -0.0174]], "spacing_A": 3.641, "rigid_binding_meV_per_A2": 17.35, "rise_of_second_sheet_by_the_dipole_eV": 0.072, "before_relaxing": {"symbols": ["Te", "Mo", "Te", "Te", "Mo", "Te", "Te", "Mo", "Te", "Te", "Mo", "Te", "Te", "Mo", "Te", "Te", "Mo", "Te", "Te", "Mo", "Te", "S", "W", "Se", "S", "W", "Se", "S", "W", "Se", "S", "W", "Se", "S", "W", "Se", "S", "W", "Se", "S", "W", "Se", "S", "W", "Se", "S", "W", "Se"], "cell": [[9.544094, 0.0, 0.0], [-4.772046, 8.265427, 0.0], [0.0, 0.0, 24.313435]], "positions": [[4.090326, 0.787184, 7.0], [6.135489, 1.180775, 8.795526], [4.090326, 0.787184, 10.591053], [3.408605, 4.32951, 7.0], [5.453769, 4.723101, 8.795526], [3.408605, 4.32951, 10.591053], [0.681721, 1.967959, 7.0], [2.726884, 2.361551, 8.795526], [0.681721, 1.967959, 10.591053], [2.726885, 7.871836, 7.0], [0.0, 0.0, 8.795526], [2.726885, 7.871836, 10.591053], [1e-06, 5.510285, 7.0], [2.045164, 5.903877, 8.795526], [1e-06, 5.510285, 10.591053], [6.81721, 3.148734, 7.0], [-0.681721, 3.542326, 8.795526], [6.81721, 3.148734, 10.591053], [-3.408604, 6.69106, 7.0], [-1.363441, 7.084652, 8.795526], [-3.408604, 6.69106, 10.591053], [-1.280682, 4.761904, 14.083053], [-2.871364, 5.680285, 15.612826], [-1.280682, 4.761904, 17.313435], [1.900683, 4.761904, 14.083053], [0.310001, 5.680285, 15.612826], [1.900683, 4.761904, 17.313435], [5.082048, 4.761904, 14.083053], [3.491365, 5.680285, 15.612826], [5.082048, 4.761904, 17.313435], [0.31, 2.006761, 14.083053], [-1.280682, 2.925142, 15.612826], [0.31, 2.006761, 17.313435], [3.491365, 2.006761, 14.083053], [1.900683, 2.925142, 15.612826], [3.491365, 2.006761, 17.313435], [6.67273, 2.006761, 14.083053], [5.082047, 2.925142, 15.612826], [6.67273, 2.006761, 17.313435], [-2.871364, 7.517046, 14.083053], [0.31, 0.17, 15.612826], [-2.871364, 7.517046, 17.313435], [0.310001, 7.517046, 14.083053], [3.491365, 0.17, 15.612826], [0.310001, 7.517046, 17.313435], [3.491366, 7.517046, 14.083053], [6.672729, 0.17, 15.612826], [3.491366, 7.517046, 17.313435]]}, "relaxed": {"symbols": ["Te", "Mo", "Te", "Te", "Mo", "Te", "Te", "Mo", "Te", "Te", "Mo", "Te", "Te", "Mo", "Te", "Te", "Mo", "Te", "Te", "Mo", "Te", "S", "W", "Se", "S", "W", "Se", "S", "W", "Se", "S", "W", "Se", "S", "W", "Se", "S", "W", "Se", "S", "W", "Se", "S", "W", "Se", "S", "W", "Se"], "cell": [[9.544094, 0.0, 0.0], [-4.772046, 8.265427, 0.0], [0.0, 0.0, 24.464908]], "positions": [[4.090403, 0.786834, 7.000212], [6.13461, 1.181877, 8.773437], [4.090702, 0.785937, 10.551087], [3.408395, 4.329471, 7.0], [5.453185, 4.722521, 8.772019], [3.410597, 4.328537, 10.551693], [0.681466, 1.96791, 7.000136], [2.728954, 2.36155, 8.772788], [0.685636, 1.967838, 10.542186], [2.726901, 7.871543, 7.00032], [-0.000566, -0.001047, 8.773478], [2.722021, 7.874049, 10.546763], [2.3e-05, 5.510308, 7.000658], [2.045035, 5.903134, 8.774274], [0.002259, 5.511125, 10.552234], [6.817551, 3.148696, 7.000022], [-0.681713, 3.54381, 8.773962], [6.816586, 3.152759, 10.549509], [-3.408337, 6.691438, 7.000274], [-1.363048, 7.084089, 8.774965], [-3.411237, 6.685921, 10.548053], [-1.282821, 4.760728, 14.186701], [-2.870607, 5.68047, 15.739853], [-1.280232, 4.762626, 17.46295], [1.898381, 4.763432, 14.186892], [0.308353, 5.680122, 15.739733], [1.899909, 4.762445, 17.462566], [5.083852, 4.761208, 14.185217], [3.491642, 5.679043, 15.739772], [5.081562, 4.762534, 17.461977], [0.307487, 2.006846, 14.199592], [-1.282968, 2.925433, 15.742402], [0.31013, 2.007249, 17.464908], [3.489836, 2.009254, 14.18797], [1.900776, 2.926864, 15.74155], [3.491119, 2.006745, 17.463032], [6.671293, 2.003275, 14.189661], [5.080989, 2.924895, 15.739812], [6.672111, 2.006167, 17.463402], [-2.868726, 7.521611, 14.192543], [0.311025, 0.170049, 15.744054], [-2.870355, 7.517478, 17.463292], [0.311093, 7.515816, 14.185601], [3.493483, 0.171233, 15.74053], [0.310221, 7.516266, 17.462574], [3.495326, 7.515423, 14.194603], [6.672843, 0.168639, 15.741174], [3.491721, 7.515812, 17.463467]]}}, "notes_on_the_results": {"warnings": ["One barrier is too near zero for this method to settle the type of alignment."]}, "run_times": ["r²SCAN+rVV10 relaxation of a free sheet in VASP, on 9×9 k-points (3 atoms): 271 s on 16 vCPUs (Intel Xeon).", "r²SCAN and HSE06 bands of a free sheet in VASP, on 18×18 k-points, 2 runs (3 atoms): 262 to 591 s each on 16 vCPUs (AMD EPYC, Intel Xeon).", "r²SCAN bands of a free sheet with spin–orbit coupling in VASP, on 36×36 k-points, 2 runs (3 atoms): 440 to 524 s each on 16 vCPUs (AMD EPYC, Intel Xeon).", "r²SCAN+rVV10 relaxation of a free sheet in VASP, on 10×10 k-points (3 atoms): 328 s on 16 vCPUs (Intel Xeon).", "r²SCAN+rVV10 search for the stack's spacing in VASP, on 3×3 k-points (48 atoms): 1,899 s on 16 vCPUs (AMD EPYC).", "r²SCAN+rVV10 relaxation of the stack in VASP, on 3×3 k-points (48 atoms): 2,389 s on 16 vCPUs (AMD EPYC).", "r²SCAN+rVV10 energy and dipole of the stack in VASP, on 3×3 k-points (48 atoms): 1,181 s on 16 vCPUs (Intel Xeon).", "r²SCAN+rVV10 energy and dipole of the stack's lower sheet in VASP, on 3×3 k-points (21 atoms): 572 s on 16 vCPUs (AMD EPYC).", "r²SCAN+rVV10 energy and dipole of the stack's upper sheet in VASP, on 3×3 k-points (27 atoms): 820 s on 16 vCPUs (AMD EPYC)."]}